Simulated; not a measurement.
{"formula": "Y2IrPtIn4", "space_group": "Amm2", "property": "orbital make-up of the electronic states", "method": {"name": "r²SCAN, with Löwdin's projections of the states", "program": "our DFT code", "known_error": "In our tests on 61 crystals, our DFT code and VASP agreed within 0.05 eV on a centre and 1 point on a share nine times in ten, but another choice of orbitals often changes a share by 10 to 60% of itself, and typically moves a centre by 0.1 eV, or by 0.3 for an early metal's d and 0.7 for a metal's p."}, "notes": ["Our DFT code projects the states on free atoms' orbitals, made orthogonal by Löwdin's method, and our own script averages over energy, so counts and shares are approximate.", "A shell's centre is the mean energy of the middle 80% of its filled states, over all its element's atoms, and its marks are the means around their 10% and 90% points. Its count includes its share of the bonds, so a formally empty shell has one too.", "Energies are from the Fermi level, and states are counted down to −12 eV, or −17 for Y 4d, In 5s and In 5p. A shell may have gaps between its marks, so its centre is a mean and needn't be a level. Weight in a distant band can pull a mark far out, and the centre too.", "Densities of states are of both spins, and are converged to about 5%, except beside narrow peaks and in dips. Those at the Fermi level are averaged over about 0.1 eV, so beside a steep edge they take in its tail.", "The rest of the states lies in shells that aren't named, such as most elements' outer s, or in no orbital, as between the atoms. Most metals' empty p shells aren't projected on, so their neighbours' counts and shares take in part of that weight.", "The d shell of Y is wide enough to take in part of the neighbours' states, so its weight in the filled states and at the Fermi level can be too high.", "These states are calculated without spin–orbit coupling, which would split In 5p, Ir 5d and Pt 5d."], "structure": {"cell": {"a": 7.7, "b": 4.382, "c": 10.4}, "sites": [["Y", "2a", 0, 0, 0], ["Y", "2b", 0.5, 0, 0.1445], ["Ir", "2a", 0, 0, 0.2887], ["Pt", "2b", 0.5, 0, 0.8568], ["In", "4c", 0.1983, 0, 0.7131], ["In", "4c", 0.2988, 0, 0.4324]], "relaxed_in": "r²SCAN", "starting_structure": "a calculated one from the Open Quantum Materials Database"}, "values": {"filled_shells": {"Y 4d": {"electrons_per_atom": 2.0, "centre_eV": -2.49, "lower_mark_eV": -6.3, "upper_mark_eV": -0.3}, "Ir 5d": {"electrons_per_atom": 8.1, "centre_eV": -2.39, "lower_mark_eV": -3.9, "upper_mark_eV": -1.1}, "Pt 5d": {"electrons_per_atom": 9.0, "centre_eV": -3.52, "lower_mark_eV": -4.7, "upper_mark_eV": -2.1}, "In 5s": {"electrons_per_atom": 1.1, "centre_eV": -6.14, "lower_mark_eV": -8.6, "upper_mark_eV": -2.0}, "In 5p": {"electrons_per_atom": 2.2, "centre_eV": -3.07, "lower_mark_eV": -6.9, "upper_mark_eV": -0.5}}, "states_at_the_fermi_level_per_eV_per_atom": 0.51, "mean_states_per_eV_per_atom_in_ranges_from_the_fermi_level": {"−1.5 to 0 eV": 0.55, "−0.3 to 0 eV": 0.55, "0 to 0.3 eV": 0.46, "0 to 1.5 eV": 0.36}, "shares_at_the_fermi_level_percent": {"In 5p": 38, "Y 4d": 37, "Ir 5d": 10, "Pt 5d": 4, "In 5s": 4, "the rest": 8}, "states_at_the_fermi_level_per_eV_per_atom_of_its_element": {"Y 4d": 0.74, "Ir 5d": 0.39, "Pt 5d": 0.18, "In 5s": 0.039, "In 5p": 0.38}}, "ground_state": {"method": "r²SCAN", "program": "our DFT code", "energy_above_hull_meV_per_atom": 7, "magnetic_order": "none"}, "notes_on_the_results": {"notes": ["Within 1.5 eV of the Fermi level the density of states, per eV and atom and averaged over about 0.1 eV, is highest (0.69) at the upper end of that range. Within 1.5 eV of the Fermi level it is lowest (0.26) at +0.85 eV."]}, "run_times": {"this_property": ["Our DFT code, r²SCAN single point with density of states (8 atoms, 405 k-points, 2,304-point k-mesh for the density of states): 46 s on 16 vCPUs (AMD EPYC)."]}}